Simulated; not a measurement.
{"formula": "Ti(SeO3)2", "space_group": "P2_1/c", "property": "refractive index and optical absorption", "method": {"name": "r²SCAN by independent particles, moved to HSE06's gap, without excitons, local fields, phonons or spin–orbit coupling", "program": "dft", "known_error": "In our tests on 54 crystals with direct gaps over 1.2 eV, it missed the refractive index measured below the gap by 3% on average, while Abbe numbers were about a quarter too high, and absorption near the edge was often only half the measured."}, "notes": ["The onsets share the error of HSE06's gap. In our tests on 35 oxides of early transition metals to which it gave over 4 eV, HSE06's gap was always wider than the measured one, mostly an edge of absorption, by 1.0 eV on average.", "The remaining notes are on the crystal's structure and ground state.", "The gap in r²SCAN is typically 20 to 30% too narrow, by our tests."], "structure": {"cell": {"a": 4.772, "b": 8.33, "c": 6.846, "beta": 110.91}, "sites": [["Ti", "2a", 0, 0, 0], ["Se", "4e", 0.3656, 0.1417, 0.6784], ["O", "4e", 0.1005, 0.0527, 0.7526], ["O", "4e", 0.26, 0.1616, 0.1712], ["O", "4e", 0.3341, 0.6539, 0.5933]], "relaxed_in": "r²SCAN", "starting_structure": "a measured one from the Crystallography Open Database"}, "values": {"refractive_index_at_long_wavelengths": 2.03, "electronic_permittivity": 4.13, "refractive_index_at_589_nm": 2.1, "refractive_index_at_589_nm_by_polarisation": {"at 7° from c": 1.97, "along b": 2.15, "nearly perpendicular to the bc plane": 2.18}, "birefringence_at_long_wavelengths": 0.188, "birefringence_at_589_nm": 0.209, "abbe_number": 20, "onset_of_direct_absorption_at_1_per_μm_eV": 4.18, "onset_above_band_gap_eV": 0.15, "onset_of_direct_absorption_at_10_per_μm_eV": 4.28, "direct_absorption_at_589_nm_per_μm": 0, "efficiency_of_an_ideal_solar_cell_0.5_μm_thick_by_direct_absorption_percent": 0.0}, "ground_state": {"method": "r²SCAN", "program": "dft", "energy_above_hull_meV_per_atom": 0, "magnetic_order": "none"}, "notes_on_the_results": {"notes": ["Every transition is moved up by 1.07 eV, which makes the least direct gap 4.03 eV, as in HSE06. That is also its band gap.", "The transition across r²SCAN's least direct gap, at Γ, is weak: its Kane energy 2|p|²/m is 0.22 eV, as a mean over polarisations. The first transition at that point whose mean Kane energy is 1 eV or more lies 1.93 eV higher.", "Some polarisation reaches 1 per μm at 4.05 eV, and at 4.20 eV all of them do, a spread of 0.15 eV.", "Up to 11 eV, the mean ε₂, smoothed, has peaks of 4.7 at 5.3 eV and 4.5 at 7.5 eV."]}, "run_times": {"this_property": ["HSE06 single point with band energies (18 atoms, 40 k-points, bands at 5 k-points): 2.2 min on 16 vCPUs (AMD EPYC).", "r²SCAN single point with independent-particle optics, 2 runs (18 atoms, 72 k-points): 27 s (1 k-point for the optics, 39 empty bands) and 14 min (65 empty bands) on 4 vCPUs (Intel Xeon).", "Together these used 94 vCPU-minutes."]}}